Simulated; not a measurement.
{"formula": "Sr3CaGa", "space_group": "P4_2/mnm", "property": "magnetic ground state among collinear orders", "method": {"name": "r²SCAN", "program": "dft", "known_error": "On metals with no moment on V to Ni or in an f shell in our tests, it told rightly whether a magnet has a net moment or is an antiferromagnet in 4 of 7, gave moments to 7 of 18 that have no magnetic order, and made weak magnets' moments several times too large. Its competing phases and elements may have used any of our builds. Put on one zero, their energies agreed within 0.13 meV per atom in nine of ten, but about one magnetic run in fifty ended in another state."}, "notes": ["The moments are spins alone, and a site's is that within a sphere whose radius is about 0.4 of its atom's shortest bond.", "A label such as Sr2 counts that element's sites, in the structure's order."], "caution": "Some of these results are doubtful; see the notes after them.", "values": {"magnetic_order": "ferrimagnetic", "kind_of_order_is_decided_in_this_method": false, "net_moment_μB_per_formula_unit": 0.04, "magnetisation_T": 0.002, "site_moments_μB": {"Sr2": [0.03, -0.03, 0.01], "Ca": [0.03, -0.03], "Ga": [0.04, -0.04]}, "spin_polarisation_at_fermi_level_percent": -2, "list_of_orders": [{"order": "parallel spins with another filling of the orbitals", "energy_meV_per_magnetic_atom": -7.8}, {"order": "the ground state's order", "energy_meV_per_magnetic_atom": -5.5}, {"order": "parallel spins", "energy_meV_per_magnetic_atom": 0}, {"order": "no moments", "energy_meV_per_magnetic_atom": 6.4}]}, "structure": {"cell": {"a": 13.34, "c": 4.857}, "sites": [["Sr", "4f", 0.1067, 0.1067, 0], ["Sr", "8i", 0.1786, 0.4906, 0], ["Ca", "4g", 0.1847, 0.8153, 0], ["Ga", "4f", 0.4312, 0.4312, 0]], "relaxed_in": "r²SCAN", "starting_structure": "a calculated one from the Alexandria database"}, "ground_state": {"method": "r²SCAN", "program": "dft", "energy_above_hull_meV_per_atom": 44}, "notes_on_the_results": {"notes": ["By their coarse meshes of k-points, the list's energies can be several meV off.", "The polarisation is averaged over about 0.1 eV, and is negative since it favours the minority spin.", "The magnetic order is undecided, since the lowest states are too close to rank with confidence. The values are for one of them. Spins are opposed in all of the Ga–Ga pairs at 2.60 Å and in all of the Ca–Ga pairs at 3.27 Å. DFT often gives a metal weak moments that the real one lacks, so this one's may not be real.", "No state is clearly lower than this one, of those found from seven collinear starts. The list's distances and energies, per magnetic atom, are from rougher runs with fewer k-points, on the structure relaxed from parallel spins. With the two compared states relaxed and with the full k-points, the best other state lies within 0.1 meV per magnetic atom of it. One rougher run, whose opposed spins are slight within the atomic spheres, ended 1.7 meV per magnetic atom below parallel spins, and isn't counted among the other states. The atoms that count as magnetic here are 1/3 of the Sr, half of the Ca and all of the Ga.", "In its magnetic order, a distortion strains the crystal by up to 0.3% and shifts atoms by up to 0.04 Å, which is averaged out in the structure that is given."]}}